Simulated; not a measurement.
{"formula": "NaPb2InCl8", "space_group": "P2/m", "property": "relaxed structure and formation energy", "method": {"name": "r²SCAN+rVV10", "program": "dft"}, "notes": ["A learned potential took the relaxation's first steps, and DFT finished it. No distortion of lower symmetry was looked for, except any that an order of spins or orbitals brings, so the crystal may be unstable against one.", "The values with spin–orbit coupling rest on a further run, with no atom moved. All the others leave it out. In our tests on four compounds of Pb, formation energies lay 0.12 eV per atom below measured enthalpies on average without the coupling, and 0.03 below with it.", "The hull is built from a list of measured and predicted phases of these elements, in the same method. Most of those were relaxed by a learned potential and then loosely by DFT, which in a few left the potential's cell as it was.", "Without spin–orbit coupling, which lowers free atoms of Tl, Pb, Bi and Po, the cohesive energy is too high.", "A label such as Cl1 counts that element's sites, in the structure's order.", "The formation energy is relative to bcc Na, fcc Pb, fcc In and Cl₂ molecules.", "Our list of phases has no other structure of this formula, so none was compared.", "Without spin–orbit coupling, the gap in r²SCAN+rVV10 of a halide of Tl or Pb is typically about 10% too narrow.", "With spin–orbit coupling a gap in r²SCAN+rVV10 is usually too narrow, so it needn't be nearer the real one than the gap without."], "values": {"formation_energy_eV_per_atom": -1.524, "energy_above_hull_meV_per_atom": 55, "cohesive_energy_eV_per_atom": 3.23, "band_gap_eV": 3.02, "gap_is_direct": false, "least_direct_gap_eV": 3.13, "density_g_per_cm3": 4.08, "volume_Å3_per_atom": 28.31, "magnetic_order": "none", "formation_energy_with_spin_orbit_eV_per_atom": -1.471, "band_gap_with_spin_orbit_eV": 2.88, "least_direct_gap_with_spin_orbit_eV": 2.91, "dimensions_of_bonding": 3, "is_polar": false, "nearest_neighbours_Å": {"In–Cl": 2.53, "Na–Cl": 2.77, "Pb–Cl": 2.78}, "neighbours": {"Na": "6 Cl (2 at 2.77 and 4 at 2.83 Å) [NaCl₆ octahedron, angles 75 to 105°]", "Pb": "6 Cl (2 at 2.78, 2 at 2.91 and 2 at 2.97 Å) [PbCl₆ octahedron, angles 84 to 93°]", "In": "6 Cl (2 at 2.53 and 4 at 2.54 Å) [InCl₆ octahedron, angles 85 to 95°]", "Cl1": "1 Na at 2.77 Å and 2 Pb at 2.78 Å", "Cl2": "1 In at 2.53 Å and 2 Pb at 2.97 Å", "Cl3": "1 In at 2.54 Å, 1 Na at 2.83 Å and 1 Pb at 2.91 Å"}, "lowest_mixture_of_other_formulas": [{"formula": "PbCl2", "space_group": "Pnma", "share_of_atoms": 0.5, "formation_energy_eV_per_atom": -1.464, "structure_is_from": "the Materials Project"}, {"formula": "Na3InCl6", "space_group": "P-31c", "share_of_atoms": 0.278, "formation_energy_eV_per_atom": -1.877, "structure_is_from": "the Materials Project"}, {"formula": "InCl3", "space_group": "C2/m", "share_of_atoms": 0.222, "formation_energy_eV_per_atom": -1.461, "structure_is_by_analogy": true}], "energy_above_that_mixture_meV_per_atom": 55}, "structure": {"cell": {"a": 6.276, "b": 8.246, "c": 6.565, "beta": 90.41}, "sites": [["Na", "1a", 0, 0, 0], ["Pb", "2l", 0.5, 0.2505, 0.5], ["In", "1b", 0, 0.5, 0], ["Cl", "2m", 0.2545, 0, 0.6574], ["Cl", "2n", 0.2128, 0.5, 0.6747], ["Cl", "4o", 0.2338, 0.2736, 0.1371]], "relaxed_in": "r²SCAN+rVV10", "before_relaxation": {"source": "a calculated one from the Alexandria database", "space_group": "P2/m", "cell": {"a": 6.414, "b": 8.474, "c": 6.676, "beta": 90.53}, "sites": [["Na", "1a", 0, 0, 0], ["Pb", "2l", 0.5, 0.2498, 0.5], ["In", "1b", 0, 0.5, 0], ["Cl", "2m", 0.2709, 0, 0.666], ["Cl", "2n", 0.2287, 0.5, 0.6849], ["Cl", "4o", 0.2214, 0.2759, 0.1482]]}}, "notes_on_the_results": {"notes": ["Through its 6 Cl, Na shares edges with 2 In, and corners with 8 Pb. Through its 6 Cl, Pb shares edges with 2 Pb, and corners with 4 Na and 4 In. Through its 6 Cl, In shares edges with 2 Na, and corners with 8 Pb.", "No moments survive from a start with parallel spins.", "The band gap is indirect, from the zone-boundary point k = (0.5, 0, 0) to a point near k = (0.33, 0, 0.33). The least direct gap lies at the zone-boundary point k = (0.5, 0, 0). Here k is in the reciprocal axes of the conventional cell."], "on_the_method": {"known_error": "On compounds with a large volume per atom in our tests, it missed measured formation enthalpies by 0.06 eV per atom and volumes by 1.7% on average. Its competing phases and elements may have used any of our builds. Put on one zero, their energies agreed within 0.13 meV per atom in nine of ten, but about one magnetic run in fifty ended in another state."}}, "run_times": {"relaxation_and_ground_state": ["The learned potential PET-MAD, first guess at the structure, which DFT may not use (12 atoms): 13 s on 4 vCPUs (Intel Xeon).", "r²SCAN+rVV10 single point, 2 runs (12 atoms): 13 s (24 k-points) and 26 s (36 k-points, spin-polarised) on 4 vCPUs (Intel Xeon).", "r²SCAN+rVV10 single point (12 atoms, 108 k-points): 9 s on 16 vCPUs (Intel Xeon).", "r²SCAN+rVV10 relaxation (12 atoms, 36 k-points, 7 steps): 13 s on 16 vCPUs (Intel Xeon).", "r²SCAN+rVV10 single point with band energies, 2 runs (12 atoms, 36 k-points): 6 s (bands at 75 k-points) and 9 s (bands at 30 k-points) on 16 vCPUs (Intel Xeon).", "r²SCAN+rVV10+SOC single point with band energies, 2 runs (12 atoms, 24 k-points): 10 s (with a search for the band edges over many further k-points) and 12 s (bands at 13 k-points) on 16 vCPUs (Intel Xeon).", "Together these used 19 vCPU-minutes."]}}